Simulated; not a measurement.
{"formula": "HoAgTe2", "space_group": "P-42_1m", "property": "infrared spectrum", "method": {"name": "r²SCAN+rVV10, from the harmonic vibrations at Γ and the Born charges, with the response to a field in r²SCAN", "program": "our DFT code", "known_error": "In our tests of r²SCAN on 200 measured infrared and Raman lines of 41 crystals, half of the frequencies were within 1.6% and nine in ten within 7%, soft ones worst, but no intensity was compared with a measurement; none of those tests used our PAW files with 4f in the core."}, "notes": ["By symmetry, the optical modes are 3A1 + 2B1, seen in Raman spectra alone; 3B2 + 6E, seen in both Raman and infrared spectra; and A2, seen in neither.", "Only a few kinds of bond are examined in naming a mode's motion, so it may also stretch others.", "The lines are at their harmonic, transverse frequencies. Stability away from Γ wasn't calculated. Intensities are areas, averaged over directions and for a mole of the formula as it's written. A relative one has the largest as 100, and is null where symmetry forbids the line. Brackets give the direction of the field that is absorbed. Only the main shares of the kinetic energy are given.", "The values leave out spin–orbit coupling.", "The remaining notes are on the crystal's structure and ground state.", "Ho is calculated as trivalent, with its 4f electrons held in the core, so their moment and levels are left out. Its PAW file is pslibrary's, regenerated with an added f projector that was set by agreement with VASP.", "r²SCAN+rVV10 puts Cu's and Ag's filled d levels too high, so such a compound's gap is typically 0.6 to 1.1 eV too narrow, and can close.", "The ground state's values with spin–orbit coupling are our DFT code's without it, plus the changes that VASP finds in r²SCAN, since our DFT code can't add it with our PAW files that hold 4f electrons in the core."], "caution": "Some of these results are doubtful; see the notes after them.", "values": {"infrared_active_lines": 9, "strongest_line_cm-1": 144, "its_intensity_km_per_mol": 249, "total_intensity_km_per_mol": 720, "highest_polar_longitudinal_frequency_cm-1": 169, "lines": [{"frequency_cm-1": 39, "symmetry": "E (⊥ c)", "relative_intensity": 4, "raman_active": true, "kinetic_energy": "Ag 42%, Ho 29%, Te 29%"}, {"frequency_cm-1": 40, "symmetry": "B1", "relative_intensity": null, "raman_active": true, "kinetic_energy": "Ag 66%, Te 34%"}, {"frequency_cm-1": 56, "symmetry": "A1", "relative_intensity": null, "raman_active": true, "kinetic_energy": "Ho 66%, Te 34%"}, {"frequency_cm-1": 68, "symmetry": "E (⊥ c)", "relative_intensity": 0, "raman_active": true, "kinetic_energy": "Ag 79%, Te 19%"}, {"frequency_cm-1": 76, "symmetry": "B2 (∥ c)", "relative_intensity": 0, "raman_active": true, "kinetic_energy": "Ag 75%, Ho 20%"}, {"frequency_cm-1": 84, "symmetry": "B1", "relative_intensity": null, "raman_active": true, "kinetic_energy": "Te 66%, Ag 34%", "motion": "stretches Ag–Te"}, {"frequency_cm-1": 103, "symmetry": "E (⊥ c)", "relative_intensity": 1, "raman_active": true, "kinetic_energy": "Ho 58%, Te 38%"}, {"frequency_cm-1": 113, "symmetry": "E (⊥ c)", "relative_intensity": 88, "raman_active": true, "kinetic_energy": "Te 53%, Ag 36%", "motion": "stretches Ag–Te"}, {"frequency_cm-1": 113, "symmetry": "A2", "relative_intensity": null, "raman_active": false, "kinetic_energy": "Te 100%", "motion": "stretches Ag–Te"}, {"frequency_cm-1": 117, "symmetry": "B2 (∥ c)", "relative_intensity": 90, "raman_active": true, "kinetic_energy": "Te 50%, Ho 47%", "motion": "stretches Ho–Te"}, {"frequency_cm-1": 128, "symmetry": "E (⊥ c)", "relative_intensity": 2, "raman_active": true, "kinetic_energy": "Te 45%, Ho 40%, Ag 15%"}, {"frequency_cm-1": 130, "symmetry": "A1", "relative_intensity": null, "raman_active": true, "kinetic_energy": "Te 68%, Ho 32%", "motion": "stretches Ho–Te"}, {"frequency_cm-1": 133, "symmetry": "A1", "relative_intensity": null, "raman_active": true, "kinetic_energy": "Te 98%", "motion": "stretches Ho–Te"}, {"frequency_cm-1": 144, "symmetry": "E (⊥ c)", "relative_intensity": 100, "raman_active": true, "kinetic_energy": "Te 68%, Ho 29%", "motion": "stretches Ho–Te"}, {"frequency_cm-1": 154, "symmetry": "B2 (∥ c)", "relative_intensity": 4, "raman_active": true, "kinetic_energy": "Te 98%", "motion": "stretches Ho–Te"}]}, "structure": {"cell": {"a": 7.072, "c": 4.604}, "sites": [["Ag", "2a", 0, 0, 0], ["Ho", "2c", 0, 0.5, 0.1961], ["Te", "4e", 0.2028, 0.7028, 0.7096]], "relaxed_in": "r²SCAN+rVV10", "starting_structure": "a calculated one from the Materials Project"}, "ground_state": {"method": "r²SCAN+rVV10", "program": "our DFT code", "energy_above_hull_meV_per_atom": 0, "magnetic_order_without_4f_moments": "none"}, "notes_on_the_results": {"notes": ["The second strongest line, at 117 cm⁻¹, is 90% as strong as the strongest, so a small error could make them change places.", "The Born charges, as means over directions and each element's atoms, are 0.99 for Ag, 4.35 for Ho and −2.67 for Te. A line's dipole needn't follow from the mean Born charges, since their principal values run from −3.64 to −1.73 for Te.", "The remaining notes are on the crystal's structure and ground state.", "Learned potentials relaxed some other structures of this formula and put them higher, and DFT didn't calculate them, so one may still be lower."]}, "run_times": {"this_property": ["Our DFT code, r²SCAN+rVV10 finite-difference Γ-point phonons with their ground state (8 atoms, 90 k-points): 2.1 min on 16 vCPUs (AMD EPYC).", "Our DFT code, r²SCAN DFPT permittivity and Born charges with their ground state (8 atoms, 90 k-points, 1,400-point k-mesh for the field's response in a reduced basis): 2.3 min on 16 vCPUs (AMD EPYC).", "Together these used 70 vCPU-minutes."]}}